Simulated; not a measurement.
{"formula": "YC2", "space_group": "I4/mmm", "property": "a calculation that gave no result", "of": {"calculation": "a search for hops in a learned potential", "settings": {"ion": "Y", "by": "interstitial"}}, "method": {"name": "a search for hops in a learned potential, for the crystal as relaxed in r²SCAN", "program": "UPET 0.3.1, and the DFT code"}, "notes": ["The remaining notes are on the crystal's structure and ground state.", "A real form can lie above another if it is made at high pressure or temperature. DFT can also misrank two forms, as r²SCAN puts rutile above anatase, and hcp Co above bcc."], "caution": "The crystal's structure or ground state is in some doubt; see the notes after the results.", "structure": {"cell": {"a": 3.676, "c": 6.186}, "sites": [["Y", "2a", 0, 0, 0], ["C", "4e", 0, 0, 0.3955]], "relaxed_in": "r²SCAN", "starting_structure": "a measured one from the Crystallography Open Database"}, "ground_state": {"method": "r²SCAN", "program": "dft", "energy_above_hull_meV_per_atom": 53, "magnetic_order": "none"}, "notes_on_the_results": {"notes": ["No barrier is given for interstitial Y, since the search in the learned potential failed to reach the saddle of a hop that may decide the barrier, and a second search, in PET-OMat, gave no sound path either. So DFT had no sound path to calculate. The search ran in the learned potential PET-MAD, in a supercell of 48 atoms that repeats every 9.6 Å, with the crystal's lattice held. The interstitial and its saddles were then relaxed again in a cell of 288 atoms (16.2 Å), whose energies are given. The interstitial can rest in several forms. The lowest turned up only along one of the paths, and is a pair of Y atoms 2.51 Å apart that share one Y site (1 atom of C has moved 1.1 Å). Form A, which is 1.45 eV higher, is at (0.00, 0.50, 0.25), with 8 C at 2.25 to 2.61 Å and 4 Y at 2.88 Å. Energies are counted from the interstitial's lowest form. The lowest hops are one in which 2 atoms move together, by 2.39 and 2.39 Å, with its saddle at 1.45 eV; another in which 2 atoms move together, by 2.39 and 2.39 Å, at 1.45 eV; one of 2.58 Å along ⟨110⟩, at 1.65 eV (0.74 in the smaller cell). Of 8 candidate hops, 3 were followed to a saddle. As the potential relaxes them, without DFT, the hops that it followed to a saddle cross the crystal in all three directions at 1.45 eV, which is at best an upper limit. That figure doesn't count as a value. Halfway along, and roughly relaxed by the potential in the smaller cell, one hop whose saddle wasn't reached lies at −0.58 eV (under the lowest form that was found). The search broke down there, so that is no result. The search was then repeated with PET-OMat as the potential. As the potential relaxes them, without DFT, the hops that it followed to a saddle cross the crystal in the ab plane at 1.17 eV, which is at best an upper limit. That figure doesn't count as a value. Halfway along, and roughly relaxed by the potential in the smaller cell, one hop whose saddle wasn't reached lies at −0.59 eV (under the lowest form that was found). The search broke down there, so that is no result. Every barrier, place, length and energy here, but the perfect crystal's, comes from structures that the learned potential relaxed and DFT didn't. Fixed settings of the search for hops, unless a run says otherwise: BFGS relaxes the defect's forms to 0.015 eV/Å or for 150 steps, whichever comes first. Each hop is first relaxed halfway along, in up to 5 of the roomiest ways past the atoms in between. Only hops that may bear on a barrier, and a few more, get a band, by one of those ways. Another way gets one only if its middle lies below that band's top, so a lower way can be missed. A band starts with 5 to 9 images between its ends, and has springs of 1 eV/Å² and the improved tangent. FIRE moves it to 0.3 eV/Å or for 25 steps, and then, with its top image climbing and looser limits for the others, to 0.04 eV/Å or for 80 steps. A band that passes a resting place is split there. A top image that hasn't settled is then moved on its own, by BFGS. A hop is given up if its ends relax to other places, if over 0.12 eV/Å is left on its top image, or if an atom jumps over 2.2 Å between images. In a larger cell BFGS relaxes each form and saddle to 0.01 eV/Å or for 110 steps, with a saddle kept from moving along its band. Any band still running 120 minutes into the search is stopped, and so is any relaxation at 180 minutes. Within one search, any second potential only recalculates the energies, with no atom moved, and its figures aren't given here.", "The remaining notes are on the crystal's structure and ground state.", "Another structure of this formula, one from OQMD in space group C2/m, lies 20 meV per atom below the crystal."]}, "run_times": {"this_calculation": ["The learned potential PET-MAD, relaxations and nudged elastic bands for an interstitial's hops, then single points of the smaller cell in PET-OMat (49 atoms, at least 3 paths, minima and saddles relaxed again with 289 atoms): 12 min on 16 vCPUs (AMD EPYC).", "The learned potential PET-OMat, relaxations and nudged elastic bands for an interstitial's hops, then single points of the smaller cell in PET-MAD (49 atoms, at least 3 paths, minima and saddles relaxed again with 289 atoms): 12 min on 16 vCPUs (AMD EPYC).", "Together these used 6.1 vCPU-hours."]}}